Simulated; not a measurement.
{"formula": "K2CaV2O7", "space_group": "P-1", "property": "Bader charges", "method": {"name": "r²SCAN, with Bader's analysis of the density", "program": "our DFT code", "known_error": "In our tests on over 100 crystals, our DFT code's and VASP's mean charges of an element differed by 0.01 e in the median, and by about 0.3 e at most, in perchlorates, where our DFT code's match a calculation with all the electrons."}, "notes": ["Sites are numbered by element in the order of the structure's list, and are given only where an element's atoms differ by 0.05 e or more.", "A Bader charge is not an oxidation state: in a salt it's usually smaller, and in an alloy it also counts how the atoms share the space.", "Our own script averages the atoms' charges, and gives any maximum of the density on a bond between two like atoms of a non-metal or metalloid to those atoms.", "The remaining notes are on the crystal's structure and ground state.", "In a chromate or an alkali metal's vanadate, the gap in r²SCAN can be too wide, as four were by 15 to 23% in our tests."], "values": {"mean_charges_e": {"K": 0.87, "Ca": 1.65, "V": 2.24, "O": -1.12}, "charges_of_unlike_sites_e": {"O1": -1.08, "O2": -1.14, "O3": -1.17, "O4": -1.11, "O5": -1.06, "O6": -1.18, "O7": -1.13}, "mean_basin_volumes_Å3": {"K": 19.4, "Ca": 12.3, "V": 7.6, "O": 17.9}}, "structure": {"cell": {"a": 5.799, "b": 7.148, "c": 10.433, "alpha": 99.64, "beta": 105.84, "gamma": 106.34}, "sites": [["K", "2i", 0.0775, 0.2225, 0.448], ["K", "2i", 0.3701, 0.109, 0.2112], ["Ca", "2i", 0.2792, 0.2718, 0.858], ["V", "2i", 0.1253, 0.7172, 0.8966], ["V", "2i", 0.2985, 0.7003, 0.3602], ["O", "2i", 0.0248, 0.7535, 0.0309], ["O", "2i", 0.0984, 0.8343, 0.3336], ["O", "2i", 0.1356, 0.442, 0.2535], ["O", "2i", 0.2211, 0.9373, 0.8557], ["O", "2i", 0.3724, 0.6859, 0.5232], ["O", "2i", 0.3732, 0.6266, 0.9287], ["O", "2i", 0.4379, 0.1969, 0.679]], "relaxed_in": "r²SCAN", "starting_structure": "a calculated one from the Materials Cloud three-dimensional crystals database, as copied in the data set Massive Atomic Diversity"}, "ground_state": {"method": "r²SCAN", "program": "our DFT code", "energy_above_hull_meV_per_atom": 0, "magnetic_order": "none"}, "run_times": {"this_property": ["Our DFT code, r²SCAN single point with Bader charges (24 atoms, 120 k-points): 23 s on 16 vCPUs (AMD EPYC)."]}}